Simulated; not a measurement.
{"formula": "Si3N4", "space_group": "P31c", "property": "point defect", "of": {"defect": "Ba on Si's site", "site": ["Si", "6c", 0.082, 0.5125, 0]}, "method": {"name": "HSE06 supercell at one k-point, with the atoms relaxed from where r²SCAN left them after a search in PBEsol, and corrected for its size, with r²SCAN's changes of energy in a larger supercell of 168 atoms", "program": "VASP 6.6.1, with our DFT code for the band gap and the permittivities, and pydefect 0.10.1 for the correction", "known_error": "This sort of defect wasn't checked systematically, but donors' levels deeper than 0.1 eV were 0.3 eV from measured ones on average, and anion vacancies' 0.5 eV; it binds localised holes less deeply than our study in r²SCAN, by up to 2 eV in the widest gaps; those tests had no larger supercell and no relaxation in the hybrid. This method failed a later check on impurities of many sorts, though it would have passed without the cases in Ge. It missed 11 of 52 measured levels, and we allowed at most a fifth. With each missed one put at a band edge, it was off by 17% of the gap on average, and a guess of mid-gap by 24%. That leaves out 54 more, which it hadn't settled or hadn't been run for. Of the 33 in hosts other than Ge it missed 2, and was off by 9%, against that guess's 24%."}, "notes": ["The remaining notes are on the crystal's structure and ground state.", "The gap in r²SCAN is typically 20 to 30% too narrow, by our tests."], "caution": "Some of these results are doubtful; see the notes after them.", "values": {"host_band_gap_eV": 6.13, "stable_charges": null, "transition_levels": [{"charges": "+3/+1", "above_valence_band_eV": null, "below_conduction_band_eV": null}, {"charges": "+1/0", "above_valence_band_eV": null, "below_conduction_band_eV": null}, {"charges": "0/-1", "above_valence_band_eV": 2.81, "below_conduction_band_eV": 3.32}, {"charges": "-1/-2", "above_valence_band_eV": 2.85, "below_conduction_band_eV": 3.28}], "capture_of_a_carrier": {"charge_before": -1, "captures": "electron", "zero_phonon_line_eV": 3.28, "relaxation_energy_eV": 0.99, "mean_phonon_energy_meV": 88, "huang_rhys_factor": 11.3, "classical_barrier_to_nonradiative_capture_eV": 1.32, "emission_peak_if_radiative_eV": 2.29, "emission_width_at_300_K_eV": 0.72}}, "structure": {"cell": {"a": 7.752, "c": 5.62}, "sites": [["Si", "6c", 0.082, 0.5125, 0], ["Si", "6c", 0.0863, 0.8329, 0.2921], ["N", "2a", 0, 0, 0.2927], ["N", "2b", "1/3", "2/3", 0.9444], ["N", "6c", 0.0034, 0.6852, 0.0386], ["N", "6c", 0.0455, 0.3902, 0.2727]], "relaxed_in": "r²SCAN", "starting_structure": "a calculated one from the Materials Project"}, "ground_state": {"method": "r²SCAN", "program": "our DFT code", "energy_above_hull_meV_per_atom": 0, "magnetic_order": "none"}, "notes_on_the_results": {"notes": ["Charges from +4 to −2 were calculated, in a supercell of 84 atoms whose images lie 9.6 Å apart. There, at one mean-value k-point, away from Γ, VASP relaxed 108 defect structures with PBEsol, and then, with r²SCAN, the best at each charge that the defect held. A relaxation stops, often at its first step in the second functional, once it is predicted to gain under 4 meV more in the first or 8 meV in the second, and that gain is counted. One that runs out of steps may have up to 50 meV left. The size correction (after Kumagai and Oba) uses a static permittivity of 7.6 to 7.8 by axis. Each of two sites of Si had its own search through the charges. The numbers here are for the site Si1, on which the defect costs least in PBEsol at a charge of −2.", "VASP then relaxed the perfect cell and eight of the defect's structures in HSE06, on the same lattice. The perfect cell's atoms moved by up to 0.01 Å, which gained 0.00 eV, and the defect's structures were given the same moves beforehand. The valence-band top is the perfect cell's highest level, moved by r²SCAN's step from its k-point to the true top, and the gap of 6.1 eV is HSE06's by our DFT code.", "The study in r²SCAN has these doubts. At a charge of +1, but for the move of the valence-band top to HSE06's, holes are bound hardly more deeply than in the perfect crystal, if at all, and may lie on the host. So that charge isn't counted. By this method a hole also traps itself in the perfect crystal, by perhaps 0.29 eV, so no more than the rest of its depth binds it to the defect. Whether a charge more positive than 0 is stable isn't known, since that turns on an energy that this method can't give. The hybrid started only from its structures, so a level beside a charge of +1 isn't settled here either.", "With r²SCAN, VASP also relaxed the states that are stable or nearly so in a larger supercell, of 168 atoms whose images lie 13.4 Å apart, and corrected them likewise. That changed their energies by +0.30 eV at +4, +0.07 eV at +3, +0.15 eV at +2, −0.05 eV at +1, −0.05 eV at 0, −0.09 eV at −1 and −0.17 eV at −2. HSE06 wasn't run in that cell, and its energies at those charges are given the same changes.", "As the Fermi level rises through the gap, the defect's charge seems to go from +3 to +1, then 0, then −1, then −2. (+3/+1) isn't settled, and came out 0.46 eV above the valence-band top and 5.67 eV below the conduction-band bottom. It takes more than one electron at once (negative U), and there the charge +2 lies 1.34 eV higher. (+1/0) isn't settled, and came out 0.58 eV above the valence-band top and 5.56 eV below the conduction-band bottom. (0/−1) lies 2.81 eV above the valence-band top and 3.32 eV below the conduction-band bottom. (−1/−2) lies 2.85 eV above the valence-band top and 3.28 eV below the conduction-band bottom.", "Counting from the valence-band top, the study from r²SCAN's energies, in the same gap, has (+3/+1) at 0.50 eV; (+1/0) at 0.75 eV; (0/−1) unsettled at 2.29 eV; (−1/−2) at 3.20 eV. That study's energy at a charge of −1 isn't plain r²SCAN's, whose self-interaction tends to spread a carrier. The trapped hole's energy is taken from its orbital, as calculated in the same structure without that carrier. Not all of that study's levels are settled.", "At a charge of −2, it has 7 N at 2.49 to 2.94 Å and 1 Si at 3.03 Å, where Si had 4 N at 1.74 Å and 1 Si at 2.96 Å (of which 1 N is now 4.17 Å away), and lies 2.3 Å off the site. At a charge of −1, with one unpaired electron and 77% of the atoms' spin on one N, it has 8 N at 2.55 to 3.10 Å and 3 Si at 3.04 to 3.07 Å, where Si had 4 N at 1.74 Å and 3 Si at 2.96 to 3.10 Å (of which 1 N is now 4.23 Å away), and lies 2.3 Å off the site. At a charge of 0, it has 8 N at 2.54 to 3.09 Å and 3 Si at 3.06 Å, where Si had 4 N at 1.74 Å and 3 Si at 2.96 to 3.10 Å (of which 1 N is now 4.88 Å away), and lies 2.3 Å off the site, and one N atom has moved 0.9 Å away from the defect's site, and two N have formed a bond of 1.50 Å. At a charge of +1, with one unpaired electron and 71% of the atoms' spin on one N, it has 8 N at 2.54 to 3.04 Å and 2 Si at 3.05 to 3.08 Å, where Si had 4 N at 1.74 Å and 2 Si at 2.96 to 3.02 Å (of which 1 N is now 4.93 Å away), and lies 2.3 Å off the site, and one N atom has moved 0.9 Å away from the defect's site, and two N have formed a bond of 1.50 Å. At a charge of +3, with one unpaired electron and 77% of the atoms' spin on one N, it has 4 N at 2.50 to 3.02 Å and 1 Si at 2.98 Å, where Si had 4 N at 1.74 Å and 1 Si at 2.96 Å (of which 2 N are now 3.33 to 3.37 Å away), and lies 1.5 Å off the site, and one N atom has moved 2.7 Å off its site, and two N have formed a bond of 1.19 Å.", "The defect's own relaxation in HSE06 gained 0.09 eV at +4, 0.03 eV at +3, 0.03 eV at +2, 0.02 eV at +1, 0.01 eV at 0, 0.02 eV at −1 and 0.01 eV at −2. With self-interaction taken out, the study in r²SCAN traps a hole 3.20 eV from the valence-band top, at a charge of −1. Methods can differ by half an eV or more on such a carrier, even on one structure.", "At a charge of −1 the defect can capture an electron from the conduction-band bottom, which frees 3.28 eV. The atoms then move, by 1.6 amu^½ Å in mass-weighted distance, and give 0.99 eV to phonons, so the emission peaks at 2.29 eV. Of that relaxation, 0.19 eV is the correction for the cell's size, mostly for the ions' polarisation beyond it. The motion and its forces are only those within the cell. By the forces that set off that motion, the phonons' mean energy is 88 meV, and so the Huang–Rhys factor is 11. That makes the band 0.70 eV wide at half its height in the cold, and 0.72 eV at 300 K. The two states' parabolas cross 1.3 eV up, which is the classical barrier to capture without light. Any error in HSE06's gap passes into these energies. Stiff modes rule the phonons' mean energy, so the Huang–Rhys factor is a lower bound. In our one test, HSE06 put the emission of C in GaN 0.6 eV too low.", "The levels on the other site are only for information, and are from r²SCAN's energies in the first supercell, counted from HSE06's valence-band top. On Si2 it costs 1.20 eV more in mid-gap, and has (+3/+1) at 0.52 eV; (+1/0) at 0.98 eV; (0/−1) at 1.83 eV; (−1/−2) at 2.58 eV.", "At a charge of −2, −1, 0 and +1 it has moved so far that it is really an interstitial beside a vacancy. This Ba has no valence electron left to give once the defect's charge is −2, so at 0 the further holes are on the host's atoms. Only the nearest neighbours are listed, so longer bonds may be left out. An element's sites are numbered in the order in which the structure lists them.", "The charge −1 is stable by only 0.02 eV, which is within this method's error, so it may not be stable at all. HSE06 often makes so wide a gap too narrow, by a few tenths of an eV or, in the widest, by over 2 eV, so levels may lie further from one edge or both than is given, and one just inside the true gap may be missed.", "Another form of this crystal is 3 meV per atom lower, so this one may be unstable to a distortion that this supercell can't hold.", "This defect has no settled list of stable charges in HSE06 or DD-RSH-CAM, so the functionals aren't compared on those, or on whether it has donor or acceptor levels. Of the levels that can be compared, (−1/−2) differs most: r²SCAN, HSE06 and DD-RSH-CAM put it 52%, 46% and 51% of the way up their gaps, and differ by 6% of the gap. Levels that aren't settled in r²SCAN, HSE06 or DD-RSH-CAM are left out of this comparison, and the functionals may differ more on those. These results aren't independent: each hybrid starts from r²SCAN's structures and spins and tries no other charge, and r²SCAN takes HSE06's band edges.", "Across a series of dopants on Si's site in this crystal, r²SCAN, HSE06 and DD-RSH-CAM mostly agree on the trend of the levels that all three give as values. Among 11 dopants, 38 pairs of those levels have the same charges and lie at least 5% of the gap apart in some functional, and all three put 37 of these pairs in the same order. That leaves out any level that one of them doesn't settle, on which they may agree less. On whether a dopant can turn positive, negative, both or neither anywhere in the gap, they agree for 6 of the 7 whose stable charges all three give."]}, "run_times": {"this_property": ["Our DFT code, r²SCAN single point (28 atoms, 36 k-points): 8 s on 4 vCPUs (AMD EPYC).", "Our DFT code, HSE06 single point with band energies (28 atoms, 24 k-points, bands at 1 k-point): 51 s on 16 vCPUs (AMD EPYC).", "Our DFT code, r²SCAN single point with band energies (28 atoms, 80 k-points, bands at 4 k-points): 10 s on 4 vCPUs (AMD EPYC).", "Our DFT code, r²SCAN DFPT Γ-point phonons, permittivity and Born charges with their ground state (28 atoms, 36 k-points, further k-points of its own for the field's response): 52 s on 16 vCPUs (AMD EPYC).", "pydefect, finite-size charge corrections, 120 runs: 1 to 7 s each on 4 vCPUs, summing to 4.9 min.", "Its runs, timed or not, include those on the perfect crystal, and the semilocal search for the defect's structures."]}}